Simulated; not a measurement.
{"subject": "A step of wet etching: the Si–Si bond of SiH–Si at a corner of a ten-atom cage cut from silicon and capped with H, as on a (111) face, attacked in water by H₂O₂ with NH₃, as an oxidant, with 3 further water molecules", "context": "The cluster is a free molecule that stands for one site of silicon, with no lattice to hold it. The etchant is met in the SC-1 clean. Clusters and etchants are crossed systematically, so this needn't be a workable etch, and one step's rate isn't a film's etch rate.", "cluster_smiles": "[SiH2]1[SiH]2[SiH2][SiH]3[SiH2][SiH]1[SiH2][SiH:1]([SiH2]2)[SiH2:2]3", "etchant_smiles": "[OH:3][OH:4].N", "numbered_atoms": "1 is the centre, 2 leaves it, and 3 or an atom like it attacks, and parts from 4. Protons on N, O, S and halogens are free to move, so the names are of the starting forms.", "total_charge": 0, "method": {"search": "A learned potential (OrbMol-v2), with a correction for the solvent that we fitted to DFT, searched at random for the complexes, intermediates and saddles, with protons passing directly or by way of the other molecules. It kept only paths on which the named etchant breaks the named bond, though a water may bind the centre too, and which leave the cluster's other bonds whole. So an attack by another of the molecules, on another bond or on a capping group may be faster. Most of that search ran on a quicker network that we taught to copy the potential, which then refined the lowest. All structures are closed shells, so no path by way of radicals, or of the solid's own electrons and holes, was searched.", "structures_and_vibrations": "B3LYP-D4 in PySCF, in a C-PCM continuum of water with SMD's radii (but at least 2 Å for metals), then converged the lowest candidates, followed each saddle downhill to both its ends by relaxations in short steps, and gave the vibrations, by differences of its forces. Its basis is def2-SVP on H to F, and def2-TZVP on heavier atoms without the main groups' f functions, with diffuse functions on N, chalcogens and halogens. Every structure, vibration and energy here is from DFT or beyond. ", "energies": "Final energies are single points by PySCF, in the def2-TZVPD basis with density fitting, in SMD's continuum of water at 25 °C, with SMD18's radii for Br and I and at least 2 Å for each metal. Elements past Kr have def2's scalar-relativistic core potentials, and there is no other relativity, no spin–orbit coupling and no counterpoise correction. The second continuum is C-PCM, with 1.2 times the van der Waals radii (1.32 Å for H, and at least 2.4 Å for metals) and no surface tensions. The values in a vacuum are on the same structures. There most ions with two or more negative charges don't bind their last electrons, which only the basis holds in. CCSD(T) is a composite estimate of its basis limit in a vacuum, with ωB97M-V's solvation energy added: Hartree–Fock in quadruple zeta, MP2's correlation extrapolated from triple and quadruple zeta (both by PySCF), and Psi4's DLPNO-CCSD(T) less its local MP2 in triple zeta, with its normal cut-offs, but for a tight one on pairs and looser ones on triples. The bases are jun-cc-pV(n+d)Z for H, B to F and Al to Cl, cc-pwCVnZ for the d block, and aug-cc-pwCVnZ less its highest diffuse shell for the heavier p block, with core potentials from Cu on. The d block's outer cores and the heavier p block's d shells are correlated, and other cores are frozen. On 14 small reactions of ours, the local approximation was 0.014 eV (0.6% of their mean size) from canonical CCSD(T) on average, and at most 0.04 eV (3%), and bound every complex a little too weakly.", "charges_and_bond_orders": "Charges, Wiberg's bond orders (both in intrinsic atomic orbitals) and frontier levels are ωB97M-V's in SMD. Atoms are numbered by their lines in that point's own structure, and angles are in degrees.", "free_energies": "A free energy adds to each method's energy the zero-point and thermal terms of a rigid rotor and harmonic oscillator, with Grimme's free-rotor entropy for soft modes, at 1 mol/L. Each state is the lowest arrangement that was found for it, with no symmetry number or entropy of conformers, so values are for one bond. Changes of conformer and of hydrogen bonds, the moves of protons away from an intermediate's centre or within the reactants' and products' complexes, and a metal's uptake of water are all taken to be fast.", "barriers_and_rates": "The barrier is the largest rise in free energy along the path, from the separate reactants, their complex, or any intermediate that is reached before that rise's top. B3LYP-D4, with estimated thermal terms, judges which minima off the path are so reached. But where such a minimum seemed deep enough to raise the barrier, and its way in lay within about 30 kJ/mol of that top, ωB97M-V at 25 °C settles it for all methods. Every method's barrier is along the path that is lowest by ωB97M-V, which needn't be its own lowest. Rates are Eyring's, with no tunnelling or recrossing. The continuum is that of pure water at 25 °C at every temperature, which is a rough stand-in for a hot or concentrated bath, and its own entropy is counted in the energy. Bringing molecules together costs a gas's entropy here, so a barrier from the separate reactants probably grows too fast with temperature, by roughly 15 kJ/mol in 100 K, and these rates give no reliable activation energy."}, "known_errors": "These calculations missed their check against measurements, in every method. On 31 measured rates of molecules in water, ωB97M-V's barriers are 13 kJ/mol (17%) off on average, which is over a hundredfold in rate. It orders 49 of 53 clearly different pairs of molecules' rates rightly, but its differences are about as far off as the measured ones are large. Against 19 etch rates of Si, Ge and their compounds, each taken as one site's barrier, it's 27 kJ/mol (30%) off, and orders only 16 of 21 clear pairs rightly, so it doesn't predict selectivities. Its 22 activation energies are 30 kJ/mol (51%) too low on average. No molecule tested an oxidation, fluoride's attack on Si, or any bond of Si or Ge but Si–O, and nothing tested HfO₂, ZrO₂, a low-k film or any III–V compound but AlN. For Si–Si and Si–H bonds, ωB97M-V's barriers are 4 kJ/mol (5%) off on average against five etch rates of silicon, in baths with no oxidant. In our oxidations by peroxides, ωB97M-V is on average 14 kJ/mol (about 12% of the barrier) above CCSD(T) at 100 highest saddles whose O–O is over 1.7 Å, by up to 49, but on average level with it at 292 shorter ones. So a barrier with a long O–O is probably too high, and its choice between two mechanisms with unlike O–O lengths is unreliable. The products' complex is the lowest oxidised form that was found, which may lie further steps beyond the last saddle. In our own tests, three new searches in place of the one, with an earlier and less thorough way of following them up, moved 102 barriers by 4 kJ/mol (6%) on average, 13 of them by over 10, and by at most 26. Converging and vibrating the structures again in a triple-zeta basis on every atom moved 21 smaller cases' barriers by 1.2 kJ/mol (1.4%) on average, and by at most 4. The forces leave out the grid's response. Adding it, on a finer grid, moved 34 structures' free energies by 0.3 kJ/mol on average (0.4% of a typical barrier), and by at most 3.", "separate_reactants": {"about": "The zero of every level is the cluster alone at 1 mol/L, and the etchant together with its waters at 1 mol/L, each in the continuum. That leaves out the coming together of NH₃ and H₂O₂ from a dilute bath, whose free energy is +3 kJ/mol by ωB97M-V at 1 mol/L, from three waters round each.", "cluster": {"centre": "Si8", "centre's_charge": 0.03, "centre's_neighbours": [{"atoms": "Si8–Si10", "group": "SiH₂(Si), which leaves", "length_ang": 2.347, "bond_order": 0.99, "charge": 0.24}, {"atoms": "Si8–Si7", "group": "SiH₂(Si)", "length_ang": 2.347, "bond_order": 0.99, "charge": 0.24, "angle_from_the_leaving_atom": 109}, {"atoms": "Si8–Si9", "group": "SiH₂(Si)", "length_ang": 2.347, "bond_order": 0.99, "charge": 0.24, "angle_from_the_leaving_atom": 109}, {"atoms": "Si8–H22", "group": "H", "length_ang": 1.492, "bond_order": 0.96, "charge": -0.08, "angle_from_the_leaving_atom": 110}], "highest_filled_eV": -9.508, "lowest_empty_eV": 0.382}, "etchant_with_its_waters": {"molecules": "H₂O₂ + NH₃ + 3 H₂O", "highest_filled_eV": -10.094}}, "mechanism": "oxidation in several steps", "lowest_path_found": [{"point": "the reactants' complex", "molecules": "Si₁₀H₁₆ + H₂O₂ + NH₃ + 3 H₂O", "free_energy_at_25_C_kJ_per_mol": {"ωB97M-V": 28.5, "PBE0-D3(BJ)": 32.3, "r²SCAN-D4": 31.0, "LC-ωPBE-D3(BJ)": 29.7, "ωB97M-V in C-PCM": 34.1}, "energy_without_thermal_terms_by_ωB97M-V_kJ_per_mol": -27.5, "centre": "Si8", "centre's_charge": 0.04, "centre's_neighbours": [{"atoms": "Si8–Si10", "group": "SiH₂(Si), which leaves", "length_ang": 2.346, "bond_order": 0.99, "charge": 0.24}, {"atoms": "Si8–Si7", "group": "SiH₂(Si)", "length_ang": 2.35, "bond_order": 0.99, "charge": 0.24, "angle_from_the_leaving_atom": 107}, {"atoms": "Si8–Si9", "group": "SiH₂(Si)", "length_ang": 2.347, "bond_order": 0.99, "charge": 0.24, "angle_from_the_leaving_atom": 114}, {"atoms": "Si8–H28", "group": "H", "length_ang": 1.492, "bond_order": 0.96, "charge": -0.08, "angle_from_the_leaving_atom": 110}]}, {"point": "saddle 1", "what": "Between the two ends of its descents, Si10–O12 forms.", "unstable_mode_per_cm": "100i", "that_mode_mostly_changes": ["Si10–O12"], "free_energy_at_25_C_kJ_per_mol": {"ωB97M-V": 62.8, "PBE0-D3(BJ)": 61.6, "r²SCAN-D4": 57.2, "LC-ωPBE-D3(BJ)": 64.0, "ωB97M-V in C-PCM": 69.4}, "energy_without_thermal_terms_by_ωB97M-V_kJ_per_mol": 0.5, "centre": "Si8", "centre's_charge": 0.02, "centre's_neighbours": [{"atoms": "Si8–Si10", "group": "SiH₂(O)(Si), which leaves", "length_ang": 2.346, "bond_order": 0.97, "charge": 0.35}, {"atoms": "Si8–Si7", "group": "SiH₂(Si)", "length_ang": 2.346, "bond_order": 0.99, "charge": 0.23, "angle_from_the_leaving_atom": 110}, {"atoms": "Si8–Si9", "group": "SiH₂(Si)", "length_ang": 2.348, "bond_order": 0.99, "charge": 0.24, "angle_from_the_leaving_atom": 111}, {"atoms": "Si8–H28", "group": "H", "length_ang": 1.485, "bond_order": 0.95, "charge": -0.1, "angle_from_the_leaving_atom": 112}], "other_changing_bonds": [{"atoms": "Si10–O12", "length_ang": 2.404, "bond_order": 0.14}]}, {"point": "intermediate 1", "what": "an intermediate with the bond whole", "molecules": "Si₁₀H₁₇O₂⁻ + NH₄⁺ + 3 H₂O", "free_energy_at_25_C_kJ_per_mol": {"ωB97M-V": 45.9, "PBE0-D3(BJ)": 47.4, "r²SCAN-D4": 41.3, "LC-ωPBE-D3(BJ)": 54.4, "ωB97M-V in C-PCM": 50.4}, "energy_without_thermal_terms_by_ωB97M-V_kJ_per_mol": -15.3, "centre": "Si8", "centre's_charge": -0.01, "centre's_neighbours": [{"atoms": "Si8–Si10", "group": "SiH₂(O)(Si), which leaves", "length_ang": 2.367, "bond_order": 0.92, "charge": 0.5}, {"atoms": "Si8–Si7", "group": "SiH₂(Si)", "length_ang": 2.348, "bond_order": 0.99, "charge": 0.23, "angle_from_the_leaving_atom": 110}, {"atoms": "Si8–Si9", "group": "SiH₂(Si)", "length_ang": 2.348, "bond_order": 0.99, "charge": 0.24, "angle_from_the_leaving_atom": 113}, {"atoms": "Si8–H28", "group": "H", "length_ang": 1.492, "bond_order": 0.94, "charge": -0.11, "angle_from_the_leaving_atom": 113}]}, {"point": "saddle 2", "what": "Between the two ends of its descents, Si8–O12 forms, Si8–Si10 breaks and O11–O12 breaks.", "unstable_mode_per_cm": "292i", "that_mode_mostly_changes": ["O11–O12", "Si8–O12"], "free_energy_at_25_C_kJ_per_mol": {"ωB97M-V": 74.8, "PBE0-D3(BJ)": 67.9, "r²SCAN-D4": 47.9, "LC-ωPBE-D3(BJ)": 95.8, "ωB97M-V in C-PCM": 80.5}, "energy_without_thermal_terms_by_ωB97M-V_kJ_per_mol": 13.9, "centre": "Si8", "centre's_charge": -0.07, "centre's_neighbours": [{"atoms": "Si8–Si10", "group": "SiH₂(O)(Si), which leaves", "length_ang": 2.518, "bond_order": 0.63, "charge": 0.61}, {"atoms": "Si8–Si7", "group": "SiH₂(Si)", "length_ang": 2.346, "bond_order": 1.0, "charge": 0.22, "angle_from_the_leaving_atom": 119}, {"atoms": "Si8–Si9", "group": "SiH₂(Si)", "length_ang": 2.353, "bond_order": 0.98, "charge": 0.22, "angle_from_the_leaving_atom": 109}, {"atoms": "Si8–O12", "group": "O(O)(Si)", "length_ang": 2.611, "bond_order": 0.12, "charge": -0.55, "hydrogen_bonds_accepted": 1, "angle_from_the_leaving_atom": 40}, {"atoms": "Si8–H28", "group": "H", "length_ang": 1.502, "bond_order": 0.95, "charge": -0.11, "angle_from_the_leaving_atom": 113}], "other_changing_bonds": [{"atoms": "O11–O12", "length_ang": 1.566, "bond_order": 0.87}]}, {"point": "the products' complex", "molecules": "Si₁₀H₁₇O₂⁻ + NH₄⁺ + 3 H₂O", "free_energy_at_25_C_kJ_per_mol": {"ωB97M-V": -428.2, "PBE0-D3(BJ)": -412.8, "r²SCAN-D4": -430.0, "LC-ωPBE-D3(BJ)": -416.8, "ωB97M-V in C-PCM": -423.6}, "energy_without_thermal_terms_by_ωB97M-V_kJ_per_mol": -500.2, "centre": "Si8", "centre's_charge": 0.73, "centre's_neighbours": [{"atoms": "Si8–Si10", "group": "SiH₂(O)(Si), which leaves", "length_ang": 4.784, "bond_order": 0, "charge": 0.88}, {"atoms": "Si8–Si7", "group": "SiH₂(Si)", "length_ang": 2.357, "bond_order": 0.94, "charge": 0.16}, {"atoms": "Si8–Si9", "group": "SiH₂(Si)", "length_ang": 2.365, "bond_order": 0.93, "charge": 0.16}, {"atoms": "Si8–O12", "group": "O", "length_ang": 1.623, "bond_order": 0.87, "charge": -1.01, "hydrogen_bonds_accepted": 3}, {"atoms": "Si8–H28", "group": "H", "length_ang": 1.502, "bond_order": 0.88, "charge": -0.18}]}], "barrier": {"at_25_C_kJ_per_mol": {"ωB97M-V": 74.8, "PBE0-D3(BJ)": 67.9, "r²SCAN-D4": 57.2, "LC-ωPBE-D3(BJ)": 95.8, "ωB97M-V in C-PCM": 80.5}, "range_over_the_methods_kJ_per_mol": 38.6, "that_range_as_percent_of_ωB97M-V's_barrier": 52, "by_ωB97M-V_it_runs": "from the separate reactants to saddle 2", "its_parts_by_ωB97M-V_kJ_per_mol": {"energy_in_a_vacuum": 21.1, "the_continuum": -7.2, "zero_point_energy": 4.6, "thermal_enthalpy": 1.4, "minus_T_times_entropy": 55.0}, "the_same_rise_by_the_structures'_B3LYP-D4_kJ_per_mol": 86.4}, "rates": [{"celsius": 25, "barrier_by_ωB97M-V_kJ_per_mol": 74.8, "log10_of_the_rate_per_second_with_1_mol_per_L_of_etchant_with_its_parts_together": {"ωB97M-V": -0.3, "PBE0-D3(BJ)": 0.9, "r²SCAN-D4": 2.8, "LC-ωPBE-D3(BJ)": -4.0, "ωB97M-V in C-PCM": -1.3}}, {"celsius": 80, "barrier_by_ωB97M-V_kJ_per_mol": 85.4, "log10_of_the_rate_per_second_with_1_mol_per_L_of_etchant_with_its_parts_together": {"ωB97M-V": 0.2, "PBE0-D3(BJ)": 1.3, "r²SCAN-D4": 2.8, "LC-ωPBE-D3(BJ)": -2.9, "ωB97M-V in C-PCM": -0.6}}], "another_path": {"mechanism": "oxidation in several steps", "points": ["the reactants' complex", {"point": "saddle 3", "what": "Between the two ends of its descents, Si8–O11 forms.", "unstable_mode_per_cm": "100i", "that_mode_mostly_changes": ["Si8–O11"], "free_energy_at_25_C_kJ_per_mol": {"ωB97M-V": 60.0, "PBE0-D3(BJ)": 58.7, "r²SCAN-D4": 56.3, "LC-ωPBE-D3(BJ)": 62.6, "ωB97M-V in C-PCM": 66.3}, "energy_without_thermal_terms_by_ωB97M-V_kJ_per_mol": 0.8, "centre": "Si8", "centre's_charge": 0.2, "centre's_neighbours": [{"atoms": "Si8–Si10", "group": "SiH₂(Si), which leaves", "length_ang": 2.343, "bond_order": 0.98, "charge": 0.23}, {"atoms": "Si8–Si7", "group": "SiH₂(Si)", "length_ang": 2.417, "bond_order": 0.87, "charge": 0.13, "angle_from_the_leaving_atom": 99}, {"atoms": "Si8–Si9", "group": "SiH₂(Si)", "length_ang": 2.349, "bond_order": 0.97, "charge": 0.22, "angle_from_the_leaving_atom": 118}, {"atoms": "Si8–O11", "group": "O(O)", "length_ang": 2.292, "bond_order": 0.17, "charge": -0.53, "hydrogen_bonds_accepted": 2, "angle_from_the_leaving_atom": 88}, {"atoms": "Si8–H28", "group": "H", "length_ang": 1.495, "bond_order": 0.92, "charge": -0.12, "angle_from_the_leaving_atom": 116}], "other_imaginary_modes_counted_as_real_per_cm": ["4i"]}, {"point": "intermediate 2", "what": "an adduct", "molecules": "Si₁₀H₁₇O₂⁻ + NH₄⁺ + 3 H₂O", "free_energy_at_25_C_kJ_per_mol": {"ωB97M-V": 50.3, "PBE0-D3(BJ)": 52.8, "r²SCAN-D4": 46.3, "LC-ωPBE-D3(BJ)": 62.1, "ωB97M-V in C-PCM": 58.3}, "energy_without_thermal_terms_by_ωB97M-V_kJ_per_mol": -17.5, "centre": "Si8", "centre's_charge": 0.37, "centre's_neighbours": [{"atoms": "Si8–Si10", "group": "SiH₂(Si), which leaves", "length_ang": 2.362, "bond_order": 0.93, "charge": 0.18}, {"atoms": "Si8–Si7", "group": "SiH₂(Si)", "length_ang": 2.515, "bond_order": 0.74, "charge": 0.04, "angle_from_the_leaving_atom": 92}, {"atoms": "Si8–Si9", "group": "SiH₂(Si)", "length_ang": 2.349, "bond_order": 0.95, "charge": 0.2, "angle_from_the_leaving_atom": 122}, {"atoms": "Si8–O12", "group": "O(O)", "length_ang": 1.924, "bond_order": 0.34, "charge": -0.53, "hydrogen_bonds_accepted": 2, "angle_from_the_leaving_atom": 86}, {"atoms": "Si8–H28", "group": "H", "length_ang": 1.497, "bond_order": 0.89, "charge": -0.14, "angle_from_the_leaving_atom": 121}]}, {"point": "saddle 4", "what": "Between the two ends of its descents, Si10–O12 forms, Si8–Si10 breaks and O11–O12 breaks.", "unstable_mode_per_cm": "493i", "that_mode_mostly_changes": ["O11–O12", "Si10–O12"], "free_energy_at_25_C_kJ_per_mol": {"ωB97M-V": 91.1, "PBE0-D3(BJ)": 80.8, "r²SCAN-D4": 53.7, "LC-ωPBE-D3(BJ)": 117.4, "ωB97M-V in C-PCM": 96.1}, "energy_without_thermal_terms_by_ωB97M-V_kJ_per_mol": 30.8, "centre": "Si8", "centre's_charge": 0.43, "centre's_neighbours": [{"atoms": "Si8–Si10", "group": "SiH₂(Si), which leaves", "length_ang": 2.461, "bond_order": 0.71, "charge": 0.2}, {"atoms": "Si8–Si7", "group": "SiH₂(Si)", "length_ang": 2.448, "bond_order": 0.8, "charge": 0.1, "angle_from_the_leaving_atom": 92}, {"atoms": "Si8–Si9", "group": "SiH₂(Si)", "length_ang": 2.351, "bond_order": 0.95, "charge": 0.18, "angle_from_the_leaving_atom": 119}, {"atoms": "Si8–O12", "group": "O(O)", "length_ang": 1.796, "bond_order": 0.48, "charge": -0.57, "hydrogen_bonds_accepted": 1, "angle_from_the_leaving_atom": 70}, {"atoms": "Si8–H28", "group": "H", "length_ang": 1.51, "bond_order": 0.86, "charge": -0.17, "angle_from_the_leaving_atom": 131}], "other_changing_bonds": [{"atoms": "Si10–O12", "length_ang": 2.511, "bond_order": 0.17}, {"atoms": "O11–O12", "length_ang": 1.641, "bond_order": 0.78}]}, "the products' complex"], "barrier_at_25_C_kJ_per_mol": {"ωB97M-V": 91.1, "PBE0-D3(BJ)": 80.8, "r²SCAN-D4": 56.3, "LC-ωPBE-D3(BJ)": 117.4, "ωB97M-V in C-PCM": 96.1}}, "net_reaction": {"about": "That bond's reaction with the neutral reagent, between separate molecules in the continuum with no explicit water, each at 1 mol/L but for water, which is pure. The path's own products may differ from these, as by taking up water. Against eight measured equilibria, ωB97M-V's net reactions are 28 kJ/mol (109%) too favourable for the four in which HF replaces a borate's OH, and 6 (47%) off on average for the rest.", "smiles": "OO + [SiH2]1[SiH]2[SiH2][SiH]3[SiH2][SiH]1[SiH2][SiH]([SiH2]2)[SiH2]3 >> O + O1[SiH2][SiH]2[SiH2][SiH]3[SiH2][SiH]1[SiH2][SiH]([SiH2]2)[SiH2]3", "free_energy_at_25_C_kJ_per_mol": {"ωB97M-V": -463.4, "PBE0-D3(BJ)": -438.4, "r²SCAN-D4": -453.0, "LC-ωPBE-D3(BJ)": -452.1, "CCSD(T)": -468.3, "ωB97M-V in C-PCM": -465.5}, "energy_without_thermal_terms_by_ωB97M-V_kJ_per_mol": -477.6}, "other_saddles_or_held_points": {"about": "These are the structures' own B3LYP-D4 energies, with no thermal terms, above the reactants' complex. None is on the paths above.", "list": [{"between": ["the reactants' complex", "the products' complex"], "is_a_saddle": true, "energy_kJ_per_mol": 48.8, "changing_bonds_ang": ["Si–Si 2.56", "Si–O 2.61", "O–O 1.62"]}]}, "starts_in_the_search": 8726, "series": ["A bond at a corner of a ten-atom cage cut from silicon and capped with H, as on a (111) face, in which what changes is the centre's groups", "Si–Si bonds of a centre with H in cages cut from silicon, in which what changes is the site", "MH–M′ in a ten-atom cage, as on a (111) face, in which what changes is the elements", "SiH–Si at a corner of a ten-atom cage cut from silicon and capped with H, as on a (111) face with each etchant"], "structures_ang": {"the separate cluster": ["Si 2.608 -0.470 -0.555", "Si 1.339 -1.629 1.045", "Si -0.480 -2.666 -0.016", "Si -1.821 -1.046 -1.058", "Si -0.543 0.114 -2.649", "Si 1.279 1.159 -1.601", "Si 0.479 2.664 0.014", "Si -0.793 1.516 1.619", "Si 0.545 -0.113 2.651", "Si -2.605 0.468 0.556", "H 3.126 -1.426 -1.574", "H 3.776 0.179 0.103", "H 2.189 -2.660 1.708", "H -1.287 -3.418 0.986", "H 0.016 -3.638 -1.030", "H -2.979 -1.706 -1.727", "H -0.052 -0.833 -3.688", "H -1.392 1.138 -3.322", "H 2.089 1.896 -2.615", "H -0.364 3.701 -0.643", "H 1.624 3.352 0.674", "H -1.299 2.478 2.642", "H -0.253 -0.840 3.678", "H 1.694 0.539 3.339", "H -3.433 -0.253 1.562", "H -3.466 1.494 -0.097"], "the reactants' complex": ["Si 2.542 -2.593 -2.231", "Si 1.795 -0.453 -1.611", "Si -0.520 -0.407 -1.993", "Si -1.597 -1.941 -0.581", "Si -0.846 -4.077 -1.210", "Si 1.480 -4.220 -0.912", "Si 2.006 -3.834 1.344", "Si 1.254 -1.701 1.981", "Si 2.373 -0.133 0.641", "Si -1.074 -1.687 1.693", "O -0.746 1.793 0.678", "O -0.687 2.236 2.048", "N -3.349 1.411 0.329", "O -1.310 4.851 1.907", "O 0.833 3.301 -0.951", "O 0.267 5.816 -0.095", "H 4.018 -2.693 -2.052", "H 2.242 -2.838 -3.670", "H 2.472 0.568 -2.461", "H -0.754 -0.853 -3.397", "H -1.082 0.961 -1.866", "H -3.074 -1.858 -0.776", "H -1.183 -4.337 -2.638", "H -1.519 -5.120 -0.387", "H 1.954 -5.578 -1.312", "H 1.364 -4.873 2.196", "H 3.480 -3.935 1.536", "H 1.589 -1.470 3.418", "H 3.838 -0.381 0.777", "H 2.115 1.260 1.086", "H -1.620 -2.875 2.410", "H -1.703 -0.484 2.291", "H -1.755 1.638 0.523", "H 0.508 4.932 -0.476", "H -3.579 1.134 -0.629", "H -3.892 2.253 0.532", "H -3.707 0.674 0.942", "H -0.906 3.208 1.983", "H -2.241 4.959 1.658", "H 0.261 2.741 -0.367", "H 1.741 3.053 -0.722", "H -0.794 5.268 1.169", "H -0.194 6.285 -0.807"], "saddle 1": ["Si -3.964 -1.545 1.427", "Si -3.654 0.769 1.182", "Si -2.552 1.627 3.065", "Si -0.441 0.617 3.240", "Si -0.829 -1.669 3.612", "Si -1.890 -2.600 1.737", "Si -0.554 -2.211 -0.152", "Si -0.200 0.089 -0.451", "Si -2.278 1.158 -0.675", "Si 1.015 0.948 1.364", "O 3.884 1.675 0.263", "O 2.669 1.172 -0.367", "N 1.960 -1.331 -3.589", "O 1.981 2.917 -2.167", "O 3.303 -1.211 -1.169", "O 1.527 1.343 -4.330", "H -4.847 -1.814 2.597", "H -4.642 -2.096 0.219", "H -4.976 1.435 0.985", "H -3.376 1.387 4.285", "H -2.419 3.104 2.911", "H 0.200 1.151 4.485", "H 0.461 -2.384 3.837", "H -1.673 -1.903 4.819", "H -2.099 -4.067 1.918", "H 0.759 -2.899 0.008", "H -1.208 -2.781 -1.365", "H 0.512 0.278 -1.741", "H -2.941 0.660 -1.915", "H -2.070 2.625 -0.845", "H 1.205 2.420 1.397", "H 2.182 0.176 1.873", "H 3.917 1.171 1.097", "H 1.049 -1.792 -3.486", "H 2.507 -1.833 -4.295", "H 2.468 -1.344 -2.663", "H 1.813 -0.337 -3.893", "H 2.248 2.262 -1.438", "H 1.163 3.329 -1.850", "H 2.943 -1.827 -0.513", "H 3.051 -0.283 -0.834", "H 1.689 1.944 -3.553", "H 2.112 1.669 -5.031"], "intermediate 1": ["Si -3.907 -1.624 1.500", "Si -3.652 0.697 1.268", "Si -2.512 1.564 3.124", "Si -0.361 0.624 3.160", "Si -0.743 -1.642 3.652", "Si -1.811 -2.632 1.814", "Si -0.495 -2.212 -0.082", "Si -0.202 0.089 -0.448", "Si -2.308 1.117 -0.606", "Si 1.166 1.026 1.241", "O 3.640 1.982 0.266", "O 2.426 1.332 -0.214", "N 2.024 -1.497 -3.493", "O 1.827 2.759 -2.422", "O 3.383 -1.038 -1.099", "O 1.528 1.059 -4.525", "H -4.788 -1.920 2.666", "H -4.575 -2.189 0.292", "H -4.992 1.331 1.082", "H -3.309 1.307 4.361", "H -2.451 3.049 2.967", "H 0.279 1.175 4.407", "H 0.547 -2.362 3.874", "H -1.566 -1.875 4.876", "H -1.989 -4.104 1.992", "H 0.839 -2.862 0.076", "H -1.131 -2.822 -1.287", "H 0.390 0.207 -1.812", "H -2.982 0.617 -1.840", "H -2.135 2.589 -0.776", "H 1.183 2.496 1.510", "H 2.214 0.207 1.921", "H 3.345 2.898 0.421", "H 1.148 -2.003 -3.327", "H 2.602 -2.038 -4.144", "H 2.534 -1.371 -2.581", "H 1.810 -0.554 -3.905", "H 2.040 2.234 -1.603", "H 2.570 3.371 -2.533", "H 3.133 -1.681 -0.417", "H 3.041 -0.166 -0.763", "H 0.612 1.166 -4.824", "H 1.628 1.697 -3.770"], "saddle 2": ["Si -3.578 -2.707 -0.113", "Si -4.315 -0.547 0.435", "Si -3.511 -0.037 2.576", "Si -1.164 0.017 2.566", "Si -0.410 -2.120 1.950", "Si -1.232 -2.755 -0.153", "Si -0.506 -1.215 -1.765", "Si -1.066 0.948 -1.049", "Si -3.418 1.020 -1.062", "Si -0.244 1.720 1.201", "O 2.575 1.681 0.857", "O 1.181 1.416 0.195", "N 2.549 1.293 -2.315", "O 3.976 3.352 -0.891", "O 3.907 -1.140 -1.887", "O 3.591 -0.873 0.819", "H -4.102 -3.684 0.883", "H -4.109 -3.108 -1.448", "H -5.808 -0.507 0.419", "H -4.003 -1.052 3.552", "H -4.046 1.285 3.013", "H -0.728 0.225 3.984", "H 1.083 -2.148 1.917", "H -0.830 -3.124 2.970", "H -0.770 -4.138 -0.479", "H 0.968 -1.355 -1.942", "H -1.127 -1.575 -3.075", "H -0.663 1.866 -2.167", "H -3.964 0.758 -2.428", "H -3.904 2.374 -0.664", "H -1.225 2.867 1.184", "H 0.681 2.323 2.276", "H 2.279 2.064 1.713", "H 3.210 2.074 -2.150", "H 2.074 1.402 -3.215", "H 1.865 1.315 -1.536", "H 3.064 0.380 -2.276", "H 3.541 2.855 -0.161", "H 4.926 3.269 -0.718", "H 3.790 -1.125 -0.903", "H 3.343 -1.866 -2.194", "H 2.907 -1.461 1.177", "H 3.213 0.034 0.906"], "the products' complex": ["Si 0.158 4.293 -1.185", "Si -0.180 2.591 -2.765", "Si -2.342 1.766 -2.396", "Si -2.690 0.930 -0.228", "Si -1.608 2.122 1.493", "Si 0.330 3.336 0.949", "Si 2.276 2.029 0.985", "Si 2.175 0.214 -0.514", "Si 1.533 0.986 -2.656", "Si -2.322 -1.389 -0.216", "O -0.912 -1.860 -0.935", "O 1.244 -0.986 0.057", "N 0.556 -1.478 2.601", "O -0.049 -4.434 -0.194", "O -0.646 -4.051 2.456", "O 2.462 -3.366 0.229", "H -0.977 5.258 -1.243", "H 1.407 5.049 -1.485", "H -0.166 3.192 -4.133", "H -2.668 0.692 -3.377", "H -3.293 2.888 -2.640", "H -4.152 1.069 0.059", "H -2.599 3.101 2.026", "H -1.301 1.179 2.608", "H 0.448 4.424 1.967", "H 3.420 2.924 0.636", "H 2.512 1.535 2.375", "H 3.591 -0.252 -0.704", "H 1.168 -0.164 -3.536", "H 2.730 1.634 -3.274", "H -3.422 -2.031 -0.985", "H -2.399 -1.890 1.187", "H -0.031 -1.471 -0.564", "H 0.849 -1.226 1.605", "H 0.095 -2.418 2.603", "H 1.379 -1.501 3.210", "H -0.100 -0.777 2.961", "H 0.904 -4.197 -0.093", "H -0.437 -3.608 -0.560", "H -0.495 -4.251 1.496", "H -1.607 -3.966 2.544", "H 2.062 -2.454 0.136", "H 3.094 -3.442 -0.501"], "saddle 3": ["Si 1.943 -0.307 3.729", "Si 0.791 -1.450 2.038", "Si 2.252 -1.933 0.266", "Si 3.218 0.044 -0.549", "Si 4.326 1.149 1.198", "Si 2.748 1.707 2.840", "Si 0.955 2.854 1.843", "Si -0.222 1.735 0.054", "Si -0.990 -0.156 1.216", "Si 1.564 1.459 -1.437", "O -1.589 0.883 -1.578", "O -1.677 1.825 -2.684", "N -0.879 -1.416 -2.741", "O -4.503 -1.959 -0.463", "O -4.109 0.689 -0.872", "O -3.221 -3.005 -2.642", "H 1.013 -0.042 4.864", "H 3.057 -1.149 4.252", "H 0.241 -2.730 2.577", "H 1.494 -2.609 -0.828", "H 3.316 -2.876 0.714", "H 4.195 -0.301 -1.625", "H 5.401 0.284 1.764", "H 4.978 2.378 0.663", "H 3.408 2.503 3.919", "H 0.018 3.205 2.957", "H 1.501 4.166 1.369", "H -1.140 2.882 -0.223", "H -1.830 0.287 2.366", "H -1.829 -1.062 0.386", "H 1.162 0.916 -2.763", "H 2.204 2.785 -1.688", "H -1.144 -0.479 -2.282", "H -1.706 -2.057 -2.730", "H -0.577 -1.259 -3.707", "H -0.107 -1.849 -2.225", "H -4.225 1.230 -0.076", "H -1.763 2.682 -2.227", "H -3.986 -2.193 0.323", "H -3.132 0.775 -1.111", "H -3.083 -3.951 -2.484", "H -4.371 -0.978 -0.565", "H -3.700 -2.675 -1.839"], "intermediate 2": ["Si -0.699 -3.942 2.136", "Si -1.805 -2.400 0.758", "Si -2.145 -0.406 1.943", "Si -0.106 0.432 2.738", "Si 0.954 -1.195 4.053", "Si 1.396 -3.044 2.681", "Si 2.415 -2.275 0.701", "Si 1.299 -0.582 -0.787", "Si -0.526 -2.008 -1.176", "Si 1.288 1.028 0.942", "O 0.605 0.428 -3.327", "O 0.615 0.815 -1.919", "N 1.549 3.370 -2.224", "O -1.790 1.985 -1.456", "O -0.871 4.575 -1.372", "O -2.068 0.789 -3.932", "H -0.548 -5.227 1.393", "H -1.511 -4.234 3.354", "H -3.136 -2.951 0.360", "H -2.789 0.606 1.052", "H -3.083 -0.634 3.080", "H -0.372 1.651 3.560", "H 2.219 -0.621 4.598", "H 0.099 -1.560 5.219", "H 2.184 -4.054 3.454", "H 2.723 -3.530 -0.068", "H 3.774 -1.805 1.144", "H 2.479 -0.717 -1.697", "H -1.470 -1.531 -2.229", "H -0.033 -3.341 -1.638", "H 2.679 1.142 1.474", "H 0.898 2.408 0.526", "H -0.355 0.501 -3.566", "H 1.286 2.354 -2.095", "H 1.764 3.558 -3.208", "H 2.370 3.597 -1.653", "H 0.734 3.950 -1.918", "H -0.914 1.520 -1.521", "H -2.233 1.609 -0.680", "H -0.832 4.899 -0.460", "H -1.300 3.686 -1.312", "H -2.526 -0.064 -3.869", "H -2.220 1.220 -3.060"], "saddle 4": ["Si -0.844 -1.616 -4.200", "Si 0.770 -1.723 -2.501", "Si 1.883 0.335 -2.348", "Si 0.353 2.080 -2.010", "Si -1.205 2.094 -3.760", "Si -2.380 0.072 -3.660", "Si -3.142 -0.243 -1.457", "Si -1.552 -0.435 0.395", "Si -0.317 -2.232 -0.483", "Si -0.742 1.866 0.066", "O -0.468 -0.957 3.089", "O -0.572 0.070 1.812", "N 2.258 0.137 1.916", "O 2.582 1.859 4.132", "O 1.842 -2.468 3.124", "O 0.213 0.840 5.034", "H -1.531 -2.936 -4.300", "H -0.204 -1.349 -5.520", "H 1.764 -2.791 -2.824", "H 2.657 0.586 -3.598", "H 2.867 0.297 -1.227", "H 1.108 3.370 -2.001", "H -0.520 2.261 -5.074", "H -2.128 3.252 -3.588", "H -3.489 0.078 -4.662", "H -4.143 0.844 -1.205", "H -3.951 -1.506 -1.471", "H -2.661 -0.973 1.268", "H -1.243 -3.371 -0.765", "H 0.706 -2.751 0.472", "H -1.986 2.693 0.017", "H 0.154 2.555 1.040", "H -1.397 -1.247 3.147", "H -0.084 0.196 4.341", "H 2.798 0.319 1.064", "H 2.433 -0.826 2.258", "H 2.502 0.824 2.665", "H 1.236 0.205 1.723", "H 1.706 1.576 4.501", "H 0.933 -2.088 3.104", "H 1.824 -3.179 2.466", "H 2.476 2.798 3.917", "H -0.509 1.482 5.105"]}, "run_times": ["search by a learned potential (OrbMol-v2) plus a model of solvation (43 atoms): 1,102 s on 32 vCPUs (AMD EPYC).", "convergence of saddles, with the descents to their ends, by B3LYP-D4 in C-PCM water, in PySCF, 5 runs (43 atoms): 1,887 to 2,811 s each on 32 vCPUs (AMD EPYC).", "relaxation of the lowest candidates by B3LYP-D4 in C-PCM water, in PySCF, 4 runs (43 atoms): 1,403 to 1,651 s each on 32 vCPUs (AMD EPYC, Intel Xeon).", "vibrations by B3LYP-D4 in C-PCM water, in PySCF, 26 runs (26 to 43 atoms): 543 to 2,678 s each on 32 vCPUs (AMD EPYC, Intel Xeon).", "def2-TZVPD single points in PySCF, in four functionals in SMD water, and in ωB97M-V also in C-PCM and a vacuum, 9 runs (43 atoms): 1,018 to 1,944 s each on 16 vCPUs (AMD EPYC, Intel Xeon).", "search by a learned potential (OrbMol-v2) plus a model of solvation, 3 runs (17 to 27 atoms): 37 to 508 s each on 16 vCPUs (AMD EPYC, Intel Xeon).", "relaxation of the lowest candidates by B3LYP-D4 in C-PCM water, in PySCF, 2 runs (26 to 27 atoms): 52 to 148 s each on 16 vCPUs (AMD EPYC, Intel Xeon).", "relaxation of the lowest candidates by B3LYP-D4 in C-PCM water, in PySCF, 3 runs (3 to 17 atoms): 17 to 174 s each on 4 vCPUs (AMD EPYC).", "vibrations by B3LYP-D4 in C-PCM water, in PySCF (17 atoms): 131 s on 16 vCPUs (Intel Xeon).", "search by a learned potential (OrbMol-v2) plus a model of solvation, 2 runs (3 to 4 atoms): 10 to 60 s each on 4 vCPUs (AMD EPYC).", "vibrations by B3LYP-D4 in C-PCM water, in PySCF, 2 runs (3 to 4 atoms): 7 to 13 s each on 4 vCPUs (AMD EPYC).", "def2-TZVPD single points in PySCF, in four functionals in SMD water, and in ωB97M-V also in C-PCM and a vacuum, 4 runs (3 to 26 atoms): 18 to 874 s each on 4 vCPUs (AMD EPYC).", "def2-TZVPD single points in PySCF, in four functionals in SMD water, and in ωB97M-V also in C-PCM and a vacuum (27 atoms): 681 s on 8 vCPUs (Intel Xeon)."]}